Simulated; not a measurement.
{"material": "amorphous Ni₅₅Hf₂₅Zr₂₀", "family": "amorphous metals", "design": {"base": "Ni", "second": "Zr", "second_percent": 20, "third": "Hf", "third_percent": 25, "fourth": null, "fourth_percent": 0}, "nominal_atomic_percent": {"Hf": 25.0, "Ni": 55.0, "Zr": 20.0}, "method": "One cell of this glass, which learned potentials quenched from the melt and DFT then relaxed. One cell's values scatter about the glass's. So fast a quench leaves more disorder than a real glass has, and the composition may really crystallise or unmix. VASP then calculated the cells in r²SCAN at one k-point, without spin. A cell counts as relaxed if no force is over 0.15 eV/Å. For the moduli, our DFT code relaxed the atoms of this cell further, to a tolerance of 0.01 eV/Å, in r²SCAN at one k-point, at VASP's volume and with spin treated as in VASP. No atom moved by more than 0.03 Å. Our DFT code then relaxed the atoms again under each of six strains, at ±1%. A cell gives no moduli if an atom then moves by over 0.15 Å. One k-point is coarse for a metal, so a finer mesh could move the moduli either way. The moduli are Voigt's averages, an upper bound. Neighbours are counted within the mean of their solid-angle shells, and their means are over the atoms. The mean bond length averages each kind of bond's median. The formation energy is from the elements' crystals and molecules, whose runs had their own cutoff and k-meshes, with no correction.", "check_against_measurements": {"summary": "Against measurements on amorphous metals, this method's mean error, and its root-mean-square error in a change, were: density 3% high and 9% (31 cases); Young's modulus 9% low and 17% (58 cases, and 2 with no value). Over amorphous materials of all sorts, they were 1% high and 2% for 50 bond lengths, and 1% high and 13% for 53 coordination numbers. No formation energy or thermal conductivity was compared. Magnetisations were compared almost only for alloys rich in Fe, Co and Ni. The spins start parallel, so a dilute alloy can keep a moment here and really be no ferromagnet, as Co₄₅Y₅₅ did, with 0.12 T. Moduli for which DFT relaxed the atoms under strain, as here, weren't compared with measurements. In those that were, a learned potential proposed how the atoms shift, which relaxes them less fully, and so gives stiffer values. So this record's method is probably further below measured moduli, on average, than that comparison shows.", "properties": {"density": {"bar": "missed, with an error in a change of 9%, against a bar of 5.5% and 80% for predicting no change", "least_change_taken_as_resolved": "10%"}, "Young's modulus": {"bar": "unchecked", "least_change_taken_as_resolved": "22%"}}}, "atoms_in_the_cell": {"Hf": 25, "Ni": 55, "Zr": 20}, "density_g_per_cm3": 10.136, "youngs_modulus_gpa": 71.63, "mean_coordination": 12.16, "mean_bond_length_angstrom": 2.805, "formation_energy_ev_per_atom": -0.357, "bulk_modulus_gpa": 152.338, "shear_modulus_gpa": 25.193, "failures": [], "structure_from_the_learned_potential": {"cubic_cell_side_angstrom": 11.617, "positions_angstrom": {"Hf": [[6.054, 7.482, 0.063], [6.923, 0.397, 6.89], [6.631, 2.221, 4.465], [0.907, 10.185, 8.673], [3.747, 9.811, 10.219], [5.543, 9.026, 3.065], [9.78, 9.797, 0.291], [9.037, 7.752, 7.852], [9.94, 2.984, 9.114], [2.125, 4.804, 2.373], [2.687, 8.092, 0.907], [4.372, 11.217, 5.331], [6.963, 3.358, 8.068], [7.089, 7.027, 5.209], [0.648, 7.501, 6.951], [8.468, 5.59, 10.168], [1.508, 10.309, 5.594], [0.634, 10.297, 2.15], [4.687, 5.047, 7.03], [6.898, 10.604, 10.356], [8.999, 2.92, 0.647], [10.284, 0.325, 7.236], [9.554, 7.924, 2.915], [1.628, 3.163, 9.804], [3.534, 5.88, 10.047]], "Ni": [[11.527, 3.035, 0.152], [2.272, 0.379, 3.651], [5.918, 5.521, 9.479], [8.93, 7.242, 0.541], [1.479, 5.814, 11.587], [9.711, 10.519, 2.901], [11.027, 3.255, 2.53], [10.143, 3.046, 4.824], [7.62, 2.691, 10.273], [10.676, 9.461, 6.977], [0.791, 1.27, 8.319], [10.616, 5.733, 8.226], [9.81, 10.224, 9.364], [3.5, 7.063, 3.176], [5.066, 2.318, 6.805], [5.858, 1.21, 9.2], [7.187, 7.06, 2.556], [9.954, 7.303, 5.365], [1.386, 5.43, 8.451], [7.682, 5.236, 1.097], [2.727, 3.295, 7.347], [6.739, 4.479, 5.56], [2.043, 0.246, 10.378], [5.27, 10.527, 8.161], [1.635, 1.178, 5.953], [3.028, 9.667, 3.334], [6.418, 1.273, 0.174], [8.88, 2.367, 6.693], [8.184, 8.354, 10.176], [8.941, 2.112, 3.035], [11.61, 7.917, 1.136], [11.183, 4.854, 10.28], [8.738, 0.702, 4.925], [8.793, 0.569, 11.124], [4.393, 3.336, 9.213], [7.209, 5.915, 7.565], [3.102, 9.439, 7.556], [7.883, 9.955, 7.931], [11.325, 5.188, 4.133], [0.94, 9.724, 11.193], [4.072, 5.896, 1.018], [2.851, 10.936, 0.944], [4.219, 3.127, 2.117], [6.747, 2.925, 2.081], [6.139, 9.374, 6.052], [6.58, 11.2, 4.259], [11.086, 9.419, 4.591], [3.178, 6.946, 7.67], [2.078, 7.979, 9.504], [8.409, 0.852, 8.857], [10.553, 0.861, 1.524], [3.081, 3.786, 0.103], [7.536, 9.205, 1.347], [1.029, 3.081, 4.23], [5.27, 10.204, 0.719]], "Zr": [[0.979, 7.518, 3.672], [3.832, 8.052, 5.523], [1.631, 1.766, 1.572], [10.791, 5.473, 1.177], [2.13, 5.36, 5.45], [9.293, 4.964, 6.337], [5.354, 5.181, 3.253], [3.364, 0.746, 8.023], [4.098, 1.347, 11.081], [8.612, 4.697, 3.365], [11.285, 7.503, 10.181], [11.215, 0.8, 4.118], [5.824, 8.004, 8.402], [11.252, 0.649, 10.674], [7.744, 0.126, 1.973], [8.595, 9.81, 5.251], [5.746, 4.033, 11.572], [3.489, 2.679, 4.727], [4.682, 0.59, 2.416], [0.277, 3.289, 6.759]]}}, "structure_relaxed_by_dft": {"cubic_cell_side_angstrom": 11.595, "positions_angstrom": {"Hf": [[6.041, 7.438, 0.108], [6.882, 0.426, 6.888], [6.628, 2.237, 4.395], [0.905, 10.147, 8.577], [3.683, 9.879, 10.179], [5.58, 8.998, 3.135], [9.762, 9.768, 0.284], [8.927, 7.717, 7.844], [9.973, 2.989, 9.062], [2.13, 4.691, 2.322], [2.686, 8.069, 0.872], [4.35, 11.168, 5.339], [6.948, 3.387, 8.11], [7.044, 7.007, 5.218], [0.557, 7.342, 6.826], [8.492, 5.548, 10.24], [1.466, 10.264, 5.517], [0.655, 10.235, 2.147], [4.672, 5.09, 7.035], [6.852, 10.568, 10.408], [9.038, 2.931, 0.647], [10.256, 0.317, 7.17], [9.581, 7.96, 2.902], [1.66, 3.117, 9.791], [3.518, 5.825, 9.993]], "Ni": [[11.537, 2.998, 0.184], [2.258, 0.42, 3.695], [5.95, 5.61, 9.51], [8.939, 7.228, 0.56], [1.506, 5.802, 11.561], [9.723, 10.521, 2.885], [11.015, 3.238, 2.565], [10.11, 3.004, 4.857], [7.671, 2.675, 10.275], [10.619, 9.379, 7.018], [0.744, 1.302, 8.285], [10.503, 5.669, 8.264], [9.847, 10.181, 9.346], [3.562, 7.09, 3.119], [5.065, 2.368, 6.802], [5.851, 1.261, 9.213], [7.241, 7.068, 2.562], [9.863, 7.284, 5.327], [1.32, 5.399, 8.481], [7.667, 5.232, 1.112], [2.749, 3.369, 7.349], [6.692, 4.426, 5.596], [2.013, 0.28, 10.312], [5.252, 10.585, 8.227], [1.645, 1.162, 5.959], [3.045, 9.671, 3.285], [6.434, 1.329, 0.205], [8.813, 2.359, 6.719], [8.137, 8.329, 10.187], [8.916, 2.143, 3.046], [11.595, 7.898, 1.096], [11.193, 4.81, 10.302], [8.72, 0.723, 4.921], [8.751, 0.576, 11.102], [4.404, 3.372, 9.213], [7.12, 5.928, 7.544], [3.143, 9.464, 7.508], [7.903, 9.997, 7.959], [11.39, 5.14, 4.186], [0.877, 9.718, 11.114], [4.073, 5.853, 1.033], [2.792, 10.896, 0.873], [4.255, 3.017, 2.049], [6.783, 2.957, 2.047], [6.126, 9.362, 6.126], [6.556, 11.226, 4.287], [11.009, 9.415, 4.63], [3.115, 6.977, 7.675], [2.142, 8.013, 9.548], [8.412, 0.831, 8.833], [10.533, 0.873, 1.522], [3.079, 3.791, 0.097], [7.505, 9.168, 1.315], [1.059, 2.993, 4.215], [5.167, 10.085, 0.747]], "Zr": [[1.015, 7.456, 3.567], [3.763, 8.047, 5.489], [1.611, 1.693, 1.571], [10.794, 5.471, 1.175], [2.272, 5.377, 5.309], [9.227, 4.943, 6.321], [5.332, 5.165, 3.278], [3.352, 0.79, 7.983], [4.107, 1.361, 11.044], [8.663, 4.739, 3.35], [11.278, 7.503, 10.068], [11.17, 0.768, 4.097], [5.76, 8.056, 8.416], [11.209, 0.619, 10.633], [7.743, 0.129, 1.979], [8.549, 9.806, 5.268], [5.744, 4.033, 11.525], [3.52, 2.652, 4.685], [4.636, 0.475, 2.422], [0.328, 3.364, 6.706]]}}, "run_times": ["tight r²SCAN relaxation in our DFT code, 6 runs (100 atoms): 51 to 101 s each on 16 vCPUs (AMD EPYC, Intel Xeon).", "r²SCAN relaxations in our DFT code at a strain of each sign, 27 runs (100 atoms): 72 to 265 s each on 16 vCPUs (AMD EPYC, Intel Xeon)."]}